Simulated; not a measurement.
{"formula": "La4Mg", "space_group": "R-3m", "property": "electric field gradients and quadrupole couplings", "method": {"name": "r²SCAN", "program": "dft", "known_error": "In our tests on 74 crystals, 83 quadrupole couplings of various elements lay typically 10% from the measured ones, and within 25% four times in five, though small ones can be far off."}, "notes": ["The gradients are for atoms at rest. Vzz is the tensor's principal value of largest size. A coupling is the size of eQVzz/h, for the isotope's tabulated quadrupole moment Q (Stone, IAEA, INDC(NDS)-0833, 2021). A site's number counts its element's sites in the structure's order."], "caution": "Some of these results are doubtful; see the notes after them.", "values": {"sites": {"La1": {"Vzz_1e21_V_per_m2": -10.7, "asymmetry": 0.0, "Vzz_axis": "along c (towards a neighbouring Mg)", "isotope": "139La", "quadrupole_coupling_size_MHz": 53.4, "highest_NQR_line_MHz": 11.4}, "La2": {"Vzz_1e21_V_per_m2": 0.04, "asymmetry": 0.0, "Vzz_axis": "along c (towards a neighbouring La)", "isotope": "139La", "quadrupole_coupling_size_MHz": 0.211, "highest_NQR_line_MHz": 0.045}, "Mg": {"Vzz_1e21_V_per_m2": -0.13, "asymmetry": 0.0, "isotope": "25Mg", "quadrupole_coupling_size_MHz": 0.63, "highest_NQR_line_MHz": 0.189}}}, "structure": {"cell": {"a": 5.773, "c": 18.236}, "sites": [["La", "6c", 0, 0, 0.1832], ["La", "6c", 0, 0, 0.3945], ["Mg", "3a", 0, 0, 0]], "relaxed_in": "r²SCAN", "starting_structure": "a calculated one from the Alexandria database"}, "ground_state": {"method": "r²SCAN", "program": "dft", "energy_above_hull_meV_per_atom": 56, "magnetic_order": "none"}, "notes_on_the_results": {"notes": ["At La2, a coarser mesh of k-points changes the gradient by 29%.", "At Mg, a coarser mesh of k-points may change the gradient by up to a quarter, or by 0.04 × 10²¹ V/m² where it is small.", "The remaining notes are on the crystal's structure and ground state.", "The crystal lies 56 meV per atom above another structure of this formula, one from the Materials Project in space group I4/mmm."]}, "run_times": {"this_property": ["r²SCAN single point with electric field gradients (5 atoms, 2,560 k-points): 11 s on 16 vCPUs (Intel Xeon).", "r²SCAN single point with electric field gradients (5 atoms, 11×11×11 k-mesh): 22 s on 4 vCPUs (Intel Xeon).", "Together these used 4.4 vCPU-minutes."]}}